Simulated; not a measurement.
{"formula": "VFeNi6", "space_group": "P4/mmm", "property": "electric field gradients and quadrupole couplings", "method": {"name": "r²SCAN", "program": "our DFT code", "known_error": "In our tests on 74 crystals, none a known magnet or with a U, 83 quadrupole couplings lay typically 10% from the measured ones, but small ones can be far off, and in four salts with nearly degenerate d orbitals Fe's Mössbauer splittings were mostly 1.6 to 3 times too large."}, "notes": ["The gradients are for atoms at rest. Vzz is the tensor's principal value of largest size. A coupling is the size of eQVzz/h, for the isotope's tabulated quadrupole moment Q (Stone, IAEA, INDC(NDS)-0833, 2021). A site's number counts its element's sites in the structure's order.", "The gradients are those of the magnetic state, whose order, uneven filling of the orbitals or slight distortion can give a site a gradient or an asymmetry that the structure's symmetry forbids. Where it makes a site's atoms differ, the largest is given. An NQR line leaves out the hyperfine field of that order, which would split it.", "The remaining notes are on the crystal's structure and ground state.", "r²SCAN puts the magnetic metals Cr, Fe and Co too low in energy beside many of their compounds, so one that has been made can seem unstable, most of all where that element is among its competing phases.", "r²SCAN can give a metal moments that are too large, or that the real one lacks, and can choose the wrong order."], "caution": "Some of these results are doubtful; see the notes after them.", "values": {"sites": {"V": {"Vzz_1e21_V_per_m2": 0.73, "asymmetry": 0.0, "Vzz_axis": "along c", "isotope": "51V", "quadrupole_coupling_size_MHz": 0.916, "highest_NQR_line_MHz": 0.196}, "Fe": {"Vzz_1e21_V_per_m2": 0.2, "asymmetry": 0.0}, "Ni1": {"Vzz_1e21_V_per_m2": -3.35, "asymmetry": 0.0, "isotope": "61Ni", "quadrupole_coupling_size_MHz": 13.1, "highest_NQR_line_MHz": 6.56}, "Ni2": {"Vzz_1e21_V_per_m2": -1.15, "asymmetry": 0.0, "isotope": "61Ni", "quadrupole_coupling_size_MHz": 4.51, "highest_NQR_line_MHz": 2.26}, "Ni3": {"Vzz_1e21_V_per_m2": -2.2, "asymmetry": 0.35, "isotope": "61Ni", "quadrupole_coupling_size_MHz": 8.61, "highest_NQR_line_MHz": 4.39}}}, "structure": {"cell": {"a": 3.515, "c": 7.029}, "sites": [["V", "1a", 0, 0, 0], ["Fe", "1b", 0, 0, 0.5], ["Ni", "1c", 0.5, 0.5, 0], ["Ni", "1d", 0.5, 0.5, 0.5], ["Ni", "4i", 0, 0.5, 0.2475]], "relaxed_in": "r²SCAN", "starting_structure": "a calculated one from the Alexandria database"}, "ground_state": {"method": "r²SCAN", "program": "our DFT code", "energy_above_hull_meV_per_atom": 29, "magnetic_order": "antiferromagnetic"}, "notes_on_the_results": {"notes": ["By Löwdin's projections, V's d orbitals hold 3.97 electrons, and dxy + dx²−y² − (dxz + dyz)/2 − dz² is +0.05, with z along the axis of Vzz. These counts move charge from anions to cations, so they compare only between sites with like neighbours, and to about 0.03 electron. A positive imbalance makes Vzz more positive, but uneven p orbitals, which aren't counted, often outweigh it.", "The gradient at Ni1, Ni2 and Ni3 is less sure than the known error says. In our repeats of gradients over 0.3 × 10²¹ V/m² that passed our other checks, our DFT code's and VASP's sizes differed by over a quarter at 17 of 48 sites of Ni and 12 of 44 of Ir, against 4% of all others.", "At Fe, Ni1, Ni2 and Ni3, a coarser mesh of k-points may change the gradient by up to a quarter, or by 0.04 × 10²¹ V/m² where it is small."]}, "run_times": {"this_property": ["Our DFT code, r²SCAN single point with electric field gradients, 2 runs (16 atoms, spin-polarised): 39 s (512 k-points) and 47 s (1,014 k-points) on 16 vCPUs (AMD EPYC).", "Our DFT code, r²SCAN single point (16 atoms, 512 k-points, spin-polarised): 45 s on 16 vCPUs (AMD EPYC).", "Together these used 35 vCPU-minutes."]}}